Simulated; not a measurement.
{"formula": "BiScSe3", "space_group": "P2_1/m", "property": "Seebeck coefficient against doping and temperature", "of": {"carriers": "electrons"}, "method": {"name": "Boltzmann equation at a constant relaxation time, on r²SCAN's bands with spin–orbit coupling and without rVV10", "program": "The DFT code and BoltzTraP2 26.3.1", "known_error": "In our tests on 18 doped crystals with gaps under 1 eV in r²SCAN, it missed 76 measured coefficients by 24 μV/K in the median, and nine in ten by under 100. Our checks add no k-points between the lines that a note describes, so a value can occasionally be off by several times what they show, above all where many bands cross near an edge, as in a supercell."}, "notes": ["Each mass is that of one parabolic band with as many electrons and the same conductivity or Seebeck coefficient. Those are of the electrons alone, and count the undoped crystal's own among them.", "The values without an axis are for grains of all orientations side by side. In so low a symmetry the axes are the conductivity's principal ones, which are found anew at each doping and temperature.", "While one sign of carrier conducts, the coefficient depends on how the relaxation time changes with energy, and not on its length. The second set of values has scattering in proportion to the density of states, which in doped crystals missed measurements by more, nearly always falling short, and sometimes had the wrong sign.", "The highest power factor is sought among the dopings of 10¹⁷ to 10²¹ per cm³ that give the coefficient the carriers' own sign, and leave the Fermi level within 0.5 eV of the gap.", "Doping only moves the Fermi level in the static crystal's bands, which is crude at 10²¹ per cm³. Phonon drag and polarons are left out, and whether the crystal can be so doped or so heated isn't calculated.", "The remaining notes are on the crystal's structure and ground state.", "Without spin–orbit coupling, the gap in r²SCAN+rVV10 of a compound of Pb, Bi or Po can be far wider than the real one, as it is in PbTe and Bi₂Te₃.", "With spin–orbit coupling a gap in r²SCAN+rVV10 is usually too narrow, so it needn't be nearer the real one than the gap without."], "caution": "Some of these results are doubtful; see the notes after them.", "structure": {"cell": {"a": 6.723, "b": 3.975, "c": 10.41, "beta": 100.09}, "sites": [["Bi", "2e", 0.1511, 0.25, 0.1483], ["Sc", "2e", 0.2656, 0.25, 0.5148], ["Se", "2e", 0.5364, 0.25, 0.3467], ["Se", "2e", 0.7367, 0.25, 1.0144], ["Se", "2e", 0.9466, 0.25, 0.6388]], "relaxed_in": "r²SCAN+rVV10", "starting_structure": "a calculated one from the Alexandria database"}, "values": {"net_doping_per_cm3": [1e+18, 1e+19, 1e+20, 1e+21], "seebeck_coefficient_microvolt_per_K": {"300 K": [-445, -252, -95, -20], "600 K": [-518, -347, -167, -39], "900 K": [-103, -360, -214, -60]}, "seebeck_coefficient_with_scattering_by_density_of_states_microvolt_per_K": {"300 K": [-394, -201, -47, 6], "600 K": [-460, -282, -101, 4], "900 K": [-114, -300, -145, -7]}, "seebeck_coefficient_by_axis_microvolt_per_K": {"best conducting": {"300 K": [-446, -253, -97, -9], "600 K": [-521, -348, -167, -19], "900 K": [-138, -363, -208, -76]}, "second": {"300 K": [-442, -248, -93, -34], "600 K": [-527, -347, -170, -58], "900 K": [-187, -378, -224, -36]}, "third": {"300 K": [-456, -261, -93, -7], "600 K": [-444, -339, -152, -61], "900 K": [258, -224, -208, -129]}}, "conductivity_over_relaxation_time_1e18_per_ohm_m_s": {"300 K": [0.054, 0.53, 4.6, 24], "600 K": [0.047, 0.45, 4.0, 22], "900 K": [0.15, 0.39, 3.4, 20]}, "conductivity_over_relaxation_time_by_axis_1e18_per_ohm_m_s": {"best conducting": {"300 K": [0.086, 0.84, 7.5, 37], "600 K": [0.075, 0.72, 6.5, 32], "900 K": [0.23, 0.62, 5.4, 28]}, "second": {"300 K": [0.067, 0.66, 5.5, 32], "600 K": [0.056, 0.54, 4.8, 31], "900 K": [0.17, 0.48, 4.2, 28]}, "third": {"300 K": [0.0094, 0.095, 0.87, 2.3], "600 K": [0.0088, 0.08, 0.71, 2.7], "900 K": [0.062, 0.077, 0.57, 3.1]}}, "undoped_seebeck_coefficient_microvolt_per_K": {"300 K": -31, "600 K": -2, "900 K": 5}, "undoped_seebeck_coefficient_with_scattering_by_density_of_states_microvolt_per_K": {"300 K": -320, "600 K": -74, "900 K": -24}, "undoped_seebeck_coefficient_by_axis_microvolt_per_K": {"best conducting": {"300 K": 112, "600 K": 19, "900 K": -26}, "second": {"300 K": -469, "600 K": -166, "900 K": -85}, "third": {"300 K": 416, "600 K": 311, "900 K": 309}}, "undoped_conductivity_over_relaxation_time_1e18_per_ohm_m_s": {"300 K": 1e-05, "600 K": 0.012, "900 K": 0.15}, "undoped_conductivity_over_relaxation_time_by_axis_1e18_per_ohm_m_s": {"best conducting": {"300 K": 1.8e-05, "600 K": 0.019, "900 K": 0.23}, "second": {"300 K": 9.7e-06, "600 K": 0.012, "900 K": 0.16}, "third": {"300 K": 3.7e-06, "600 K": 0.0048, "900 K": 0.069}}, "undoped_carriers_of_each_sign_per_cm3": {"300 K": 100000000000000.0, "600 K": 1.3e+17, "900 K": 2.1e+18}, "fermi_level_above_the_conduction_band_bottom_eV": {"300 K": [-0.07, -0.01, 0.1, 0.33], "600 K": [-0.2, -0.08, 0.07, 0.32], "900 K": [-0.29, -0.18, 0.01, 0.31]}, "conductivity_mass_in_electron_masses": {"300 K": [0.52, 0.53, 0.61, 1.2], "600 K": [0.63, 0.63, 0.7, 1.3], "900 K": [0.77, 0.78, 0.84, 1.4]}, "seebeck_mass_in_electron_masses": {"300 K": [0.69, 0.69, 0.73, 0.67], "600 K": [0.74, 0.74, 0.77, 0.65], "900 K": [0.77, 0.77, 0.78, 0.68]}, "highest_power_factor_over_relaxation_time_1e10_W_per_m_K2_s": {"300 K": 4.4, "600 K": 11, "900 K": 17}, "doping_at_that_power_factor_per_cm3": {"300 K": 5e+19, "600 K": 1e+20, "900 K": 2e+20}, "seebeck_coefficient_at_that_power_factor_microvolt_per_K": {"300 K": -138, "600 K": -147, "900 K": -166}, "gap_of_these_bands_eV": 0.63}, "ground_state": {"method": "r²SCAN+rVV10", "program": "dft", "energy_above_hull_meV_per_atom": 35, "magnetic_order": "none"}, "notes_on_the_results": {"notes": ["The undoped crystal's own electrons and holes change the coefficient by 10 μV/K or more up to 10¹⁸ per cm³ at 600 K and up to 10¹⁹ at 900 K, and the second set's often at heavier doping and lower temperature too. Those values hang on the gap, and on giving electrons and holes the same relaxation time. r²SCAN usually makes a gap too narrow. HSE06 gives these bands a gap of 0.84 eV.", "The bands have a gap of 0.63 eV, against a gap of 1.18 eV without spin–orbit coupling.", "Within 0.3 eV of their bottom, the conduction bands have minima at the zone-boundary point k = (0.5, 0, −0.5) (one valley). Here k is in the reciprocal axes of the conventional cell. Valleys with a barrier of under 15 meV between them count as one. Where two bands cross, the interpolation can make the crossing look like a valley.", "The sums count the calculated bands' states within 1.2 eV of the band edges, with BoltzTraP2's limit on the Fermi function's argument (fd._FD_XMAX) set to 60. For the second set, our script finds the mean squared velocity at each energy in bins of 0.005 meV, on up to eight randomly shifted k-meshes.", "BoltzTraP2 interpolated the bands from 805 k-points that symmetry leaves distinct, and misses further points near the edges by about 1 meV. The crystal's lattice planes lie up to 10.2 Å apart, so each k-point near a band edge was put on a line of 12 across the zone, at right angles to those planes. As a check, the sums were repeated with lines of half as many, and with a Fourier series that is smoother from one line to the next, each time with other random shifts. That changes the given tables of Seebeck coefficients and conductivities by 2% or less, with a coefficient's size taken as at least 86 μV/K and at most 500.", "The undoped values hang on the gap, and the coefficient above all on the assumption that electrons and holes have the same relaxation time. At 900 K the two sets disagree even in its sign, so the bands alone don't settle it. At 300 K they hold only for a perfect crystal, since a real one's defects can outnumber so few carriers."]}, "run_times": {"this_property": ["r²SCAN single point, 2 runs (10 atoms): 5 s (36 k-points) and 10 s (150 k-points) on 4 vCPUs (AMD EPYC 9R45).", "r²SCAN single point with band energies, 4 runs (10 atoms, 36 k-points): from 10 s (bands at 25 k-points) to 14 s (bands at 84 k-points) on 4 vCPUs, summing to 49 s.", "r²SCAN+SOC single point with band energies, 6 runs (10 atoms, 36 k-points): from 20 s (bands at 48 k-points) to 3.7 min (bands at 168 k-points) on 16 vCPUs, summing to 8.2 min.", "BoltzTraP2, band interpolation and Boltzmann transport, 3 runs (10 atoms, 8 bands): from 6 s (688 irreducible k-points) to 8 s (805 irreducible k-points) on 4 vCPUs (AMD EPYC), summing to 20 s.", "BoltzTraP2, band interpolation and search for valleys (10 atoms, 8 bands, 308 irreducible k-points): 4 s on 4 vCPUs (AMD EPYC).", "Together these used 2.3 vCPU-hours."]}}